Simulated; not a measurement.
{"formula": "Y3NpS4", "space_group": "R-3m", "property": "band gap", "method": {"name": "HSE06, without phonons or spin–orbit coupling", "program": "dft", "known_error": "In our tests HSE06 left no gap in two magnets that are measured to have one of about 1 eV or more."}, "notes": ["The calculation keeps the crystal's symmetry, so it could miss a gap that needs orbitals or charges to order, or atoms to pair.", "The remaining notes are on the crystal's structure and ground state.", "A partly filled 5f shell has several states in r²SCAN, and a calculation can end in one that is up to 0.1 eV per atom above the lowest, with another gap and another ranking of the magnetic orders. In our tests, r²SCAN's volumes for metals with moments on uranium, plutonium or americium ran from 6% too small to 15% too large.", "The ground state's moments on neptunium are the spins alone, without the orbital moments that spin–orbit coupling brings. The real moments on neptunium, and their order, may be quite different, and in many such metals they vanish.", "DFT can miss strong correlation in the 5f bands of neptunium, so the real states at the Fermi level may be quite different.", "r²SCAN can give a metal moments that are too large, or that the real one lacks, and can choose the wrong order."], "structure": {"cell": {"a": 3.916, "c": 38.75}, "sites": [["Y", "3a", 0, 0, 0], ["Y", "6c", 0, 0, 0.2501], ["Np", "3b", 0, 0, 0.5], ["S", "6c", 0, 0, 0.123], ["S", "6c", 0, 0, 0.3745]], "relaxed_in": "r²SCAN", "starting_structure": "a calculated one from the Alexandria database"}, "values": {"band_gap_eV": 0.0}, "ground_state": {"method": "r²SCAN", "program": "dft", "energy_above_hull_meV_per_atom": 0, "band_gap_eV": 0.0, "band_gap_with_spin_orbit_eV": 0.0, "magnetic_order": "ferromagnetic"}, "notes_on_the_results": {"notes": ["Neither spin has a gap at the Fermi level in HSE06."]}, "run_times": {"this_property": ["HSE06 single point with band energies, 2 runs (8 atoms, 100 k-points, bands at 7 k-points, spin-polarised): 32 min to 2.3 h each on 16 vCPUs (Intel Xeon).", "PBEsol+U single point, 3 runs (8 atoms, 16 k-points, spin-polarised): 3 to 16 s each on 4 vCPUs (Intel Xeon), summing to 26 s.", "PBEsol+U search for the lowest filling of the orbitals (8 atoms, 16 k-points, spin-polarised, light settings): 17 s on 4 vCPUs (Intel Xeon).", "Together these used 45 vCPU-hours."]}}